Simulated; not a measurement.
{"formula": "Cs2NaInF6", "space_group": "Fm-3m", "property": "band gap under pressure", "method": {"name": "r²SCAN, from cells of slightly less and more volume with the shape and atoms relaxed, at 0 K", "program": "dft", "known_error": "In our tests of r²SCAN on nine mostly stiff crystals without moments, the gap's dE/d ln V was on average 1.0 eV from the measured one and its dE/dP 7 meV per GPa, though a soft crystal's error per GPa can be many times that."}, "notes": ["The remaining notes are on the crystal's structure and ground state.", "The gap of a halide in r²SCAN is typically 25 to 35% too narrow, by our tests."], "structure": {"cell": {"a": 8.885}, "sites": [["Cs", "8c", 0.25, 0.25, 0.25], ["Na", "4a", 0, 0, 0], ["In", "4b", 0.5, 0.5, 0.5], ["F", "24e", 0.2644, 0, 0]], "relaxed_in": "r²SCAN", "starting_structure": "a measured one from the Crystallography Open Database"}, "values": {"gap_slope_with_pressure_meV_per_GPa": 83.6, "gap_slope_with_log_volume_eV": -3.39, "least_direct_gap_slope_with_log_volume_eV": -4.16, "hydrostatic_bulk_modulus_GPa": 40.6}, "ground_state": {"method": "r²SCAN", "program": "dft", "energy_above_hull_meV_per_atom": 0, "band_gap_eV": 6.51, "magnetic_order": "none"}, "notes_on_the_results": {"notes": ["With 2% less and more volume (steps of 0.02 in ln V), and the shape and atoms relaxed, the pressure changes by +0.86 and −0.76 GPa, which is a bulk modulus of 40.6 GPa.", "The r²SCAN gap changes by +69 meV when squeezed and by −67 meV when stretched, so dE/d ln V is −3.39 eV and dE/dP is 83.6 meV per GPa.", "The least direct gap changes by +85 meV when squeezed and by −81 meV when stretched, so its dE/d ln V is −4.16 eV and its dE/dP is 102.5 meV per GPa."]}, "run_times": {"this_property": ["r²SCAN relaxation in a fixed cell, 3 runs (10 atoms, 6×6×6 k-mesh, 3 steps): 12 s each on 4 vCPUs (AMD EPYC), summing to 36 s.", "r²SCAN single point with band energies, 3 runs (10 atoms, 4×4×4 k-mesh, bands at 24 k-points): 7 to 8 s each on 4 vCPUs (AMD EPYC), summing to 22 s.", "Together these used 3.9 vCPU-minutes."]}}